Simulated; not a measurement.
{"material": "amorphous B₅₇La₃₁Al₁₂ oxide", "family": "silicate glasses and oxynitrides", "design": {"base": "B", "second": "La", "second_percent": 31, "third": "Al", "third_percent": 12, "fourth": null, "fourth_percent": 0, "nitrogen": 0}, "nominal_atomic_percent": {"Al": 4.8, "B": 22.8, "La": 12.4, "O": 60.0}, "method": "One cell of this glass, which learned potentials quenched from the melt and DFT then relaxed. One cell's values scatter about the glass's. Springs kept the hot anions from pairing. So fast a quench leaves more disorder than a real glass has, and the composition may really crystallise or unmix. VASP then calculated the cells in r²SCAN+rVV10 at one k-point, without spin. A cell counts as relaxed if no force is over 0.15 eV/Å. A learned potential proposes how the ions follow a strain or a field, and directions in which it slides are pinned. That can leave one cell's modulus a fifth too high. The moduli are Voigt's averages, an upper bound. Neighbours are counted within 1.32 times the cation's usual distance to its three nearest anions, and their means are over the cations. The mean bond length averages each kind of bond's median. The formation energy is from the elements' crystals and molecules, whose runs had their own cutoff and k-meshes, with no correction. The electrons' responses are plain r²SCAN's. The spectrum is of independent electrons on a finer mesh, with the empty bands raised by HSE06's shift. Tauc's line is fitted where α is 30,000 to 200,000 per cm, and no gap is given where it ends well below the cells' lowest transitions. The index is at 633 nm, from ε∞ in a finite field, with that spectrum's dispersion.", "check_against_measurements": {"summary": "Against measurements on dense films and bulk glasses of oxides and oxynitrides, this method's mean error, and its root-mean-square error in a change, were: density 1% low and 5% (45 cases); Young's modulus 18% low and 21% (29 cases); index 1% high and 3% (34 cases); dielectric constant κ 3% low and 37% (76 cases); Tauc gap 13% low and 23% (31 cases, and 1 with no value). Over amorphous materials of all sorts, they were 1% high and 2% for 50 bond lengths, and 1% high and 13% for 53 coordination numbers. No formation energy or thermal conductivity was compared.", "properties": {"density": {"bar": "met", "least_change_taken_as_resolved": "12%"}, "Young's modulus": {"bar": "missed, with an error in a change of 21% (23% among films), against a bar of 11% and 64% for predicting no change", "least_change_taken_as_resolved": "26%"}, "refractive index": {"bar": "missed, with an error in a change of 4.1% among films, against a bar of 3.5% and 19% for predicting no change", "least_change_taken_as_resolved": "7%"}, "dielectric constant κ": {"bar": "missed, with an error in a change of 37% (45% among films), against a bar of 15% and 90% for predicting no change", "least_change_taken_as_resolved": "57%"}, "Tauc gap": {"bar": "missed, with an error in a change of 23%, against a bar of 9% and 39% for predicting no change", "least_change_taken_as_resolved": "26%"}, "mean bond length": {"bar": "missed, with an error in a change of 2.7% among films, against a bar of 2% and 22% for predicting no change", "least_change_taken_as_resolved": "4%"}, "mean coordination number": {"bar": "missed, with an error in a change of 13% (15% among films), against a bar of 10% and 69% for predicting no change", "least_change_taken_as_resolved": "17%"}}}, "known_limit": "In the comparison with measurements, five of nine films with much La or Zr had a calculated κ of 1.6 to 1.8 times the measured one, though two of LaLuO₃ had a third too little. So a rise in κ that comes from adding either may not be real.", "atoms_in_the_cell": {"Al": 5, "B": 23, "La": 12, "O": 60}, "density_g_per_cm3": 3.919, "youngs_modulus_gpa": 49.441, "mean_coordination": 4.675, "mean_bond_length_angstrom": 2.023, "formation_energy_ev_per_atom": -3.051, "static_dielectric_constant": 10.651, "refractive_index": 1.733, "tauc_gap_ev": 6.576, "bulk_modulus_gpa": 44.348, "shear_modulus_gpa": 18.81, "electronic_dielectric_constant": 2.954, "hse06_gap_between_levels_at_gamma_ev": 6.18, "failures": [], "structure_from_the_learned_potential": {"cubic_cell_side_angstrom": 10.891, "positions_angstrom": {"Al": [[5.959, 1.099, 9.628], [7.961, 4.207, 2.687], [9.67, 1.896, 6.266], [8.661, 7.063, 8.67], [3.843, 5.268, 9.915]], "B": [[4.57, 10.233, 0.741], [4.122, 7.865, 0.561], [3.095, 6.182, 7.526], [8.681, 7.378, 2.578], [3.881, 10.423, 6.98], [7.434, 9.861, 10.0], [3.012, 5.507, 3.14], [6.809, 6.763, 5.832], [10.402, 2.76, 1.78], [1.464, 3.461, 3.146], [3.517, 1.098, 5.172], [0.093, 8.524, 6.234], [0.033, 4.059, 5.116], [1.733, 0.438, 3.61], [0.737, 10.872, 5.921], [1.242, 4.008, 9.965], [7.189, 4.511, 5.489], [10.264, 7.794, 10.188], [5.551, 3.844, 0.812], [8.559, 8.121, 6.067], [1.056, 6.085, 6.13], [9.916, 4.795, 9.261], [8.297, 0.056, 4.191]], "La": [[7.056, 3.966, 8.468], [9.619, 1.449, 9.677], [0.064, 6.005, 1.545], [5.397, 8.201, 8.168], [6.858, 6.66, 0.514], [7.125, 0.843, 1.723], [2.391, 1.54, 0.316], [10.526, 9.995, 1.552], [5.121, 3.493, 3.712], [1.702, 9.06, 9.054], [6.612, 0.93, 6.466], [5.664, 8.538, 3.705]], "O": [[0.66, 7.334, 6.505], [6.904, 10.616, 8.923], [9.201, 7.012, 10.58], [6.989, 10.499, 4.283], [3.721, 9.196, 0.278], [3.869, 6.973, 10.432], [3.018, 0.296, 6.176], [7.198, 1.946, 10.529], [3.594, 10.157, 8.271], [7.011, 6.417, 9.064], [10.187, 8.231, 8.904], [6.845, 3.317, 5.973], [8.054, 8.12, 7.331], [0.956, 3.057, 1.904], [7.784, 7.512, 5.103], [2.485, 4.32, 10.457], [9.646, 3.799, 2.188], [0.656, 3.224, 4.206], [4.778, 2.884, 1.352], [4.893, 7.563, 1.602], [4.013, 5.392, 8.189], [8.617, 1.948, 7.665], [5.108, 10.271, 1.969], [8.588, 6.001, 2.301], [0.45, 8.016, 0.114], [6.684, 8.781, 10.314], [9.743, 8.685, 5.701], [9.932, 3.562, 5.845], [7.22, 5.564, 6.414], [0.329, 5.052, 9.814], [0.277, 1.042, 6.593], [7.547, 8.12, 2.414], [6.574, 4.468, 1.527], [7.283, 2.561, 3.055], [5.584, 7.247, 5.911], [7.214, 4.874, 4.184], [8.97, 10.802, 3.031], [0.905, 2.717, 9.786], [10.025, 1.635, 1.188], [5.028, 9.927, 6.418], [2.156, 5.531, 6.718], [5.574, 2.089, 8.288], [0.381, 5.395, 5.162], [4.685, 1.734, 5.242], [8.53, 10.291, 10.723], [4.723, 0.418, 10.753], [9.482, 5.562, 8.234], [0.942, 10.864, 10.371], [0.834, 9.628, 6.599], [2.677, 4.055, 3.23], [8.767, 0.795, 5.25], [4.245, 5.743, 3.591], [1.586, 0.238, 2.285], [3.103, 7.518, 7.729], [2.062, 6.279, 2.589], [0.879, 10.769, 4.531], [9.953, 7.876, 2.616], [5.313, 4.488, 10.479], [9.149, 3.84, 9.813], [2.791, 1.238, 4.002]]}}, "structure_relaxed_by_dft": {"cubic_cell_side_angstrom": 10.845, "positions_angstrom": {"Al": [[5.926, 1.059, 9.557], [7.96, 4.155, 2.684], [9.581, 1.976, 6.159], [8.633, 7.006, 8.603], [3.839, 5.149, 9.875]], "B": [[4.542, 10.121, 0.72], [4.107, 7.758, 0.539], [3.026, 6.076, 7.495], [8.618, 7.327, 2.573], [3.848, 10.343, 6.88], [7.422, 9.792, 9.948], [3.033, 5.574, 3.201], [6.872, 6.676, 5.82], [10.415, 2.72, 1.831], [1.547, 3.547, 3.181], [3.475, 1.13, 5.116], [0.078, 8.646, 6.238], [10.728, 4.257, 5.08], [1.703, 0.476, 3.58], [0.705, 0.146, 5.885], [1.245, 3.967, 9.979], [7.223, 4.452, 5.463], [10.215, 7.736, 10.148], [5.573, 3.729, 0.802], [8.551, 8.085, 5.984], [0.939, 6.204, 6.171], [9.895, 4.781, 9.262], [8.265, 0.018, 4.168]], "La": [[7.02, 3.905, 8.416], [9.58, 1.456, 9.629], [0.072, 5.979, 1.584], [5.388, 8.145, 8.117], [6.824, 6.578, 0.502], [7.028, 0.814, 1.718], [2.399, 1.522, 0.342], [10.482, 9.946, 1.532], [5.125, 3.525, 3.729], [1.702, 8.988, 8.996], [6.575, 0.885, 6.405], [5.585, 8.416, 3.727]], "O": [[0.766, 7.519, 6.535], [6.896, 10.542, 8.853], [9.154, 6.945, 10.527], [6.969, 10.386, 4.275], [3.712, 9.083, 0.222], [3.898, 6.849, 10.367], [2.989, 0.29, 6.096], [7.158, 1.925, 10.456], [3.579, 10.083, 8.179], [6.979, 6.36, 8.988], [10.127, 8.199, 8.868], [6.758, 3.28, 5.92], [8.042, 8.058, 7.254], [0.999, 2.987, 2.014], [7.793, 7.436, 5.034], [2.489, 4.24, 10.508], [9.651, 3.763, 2.229], [0.789, 3.588, 4.286], [4.819, 2.76, 1.362], [4.849, 7.463, 1.605], [3.877, 5.202, 8.14], [8.585, 2.011, 7.604], [5.039, 10.17, 1.966], [8.561, 5.944, 2.285], [0.459, 7.947, 0.112], [6.664, 8.718, 10.27], [9.715, 8.686, 5.626], [9.665, 3.605, 5.553], [7.336, 5.491, 6.394], [0.346, 5.025, 9.852], [0.322, 1.299, 6.445], [7.461, 8.033, 2.402], [6.568, 4.392, 1.524], [7.278, 2.509, 3.07], [5.63, 7.122, 5.933], [7.199, 4.843, 4.159], [8.921, 10.758, 2.991], [0.898, 2.688, 9.747], [10.049, 1.62, 1.177], [4.984, 9.834, 6.299], [2.013, 5.53, 6.687], [5.524, 2.038, 8.216], [0.06, 5.611, 5.316], [4.673, 1.709, 5.169], [8.508, 10.241, 10.678], [4.723, 0.354, 10.687], [9.518, 5.53, 8.198], [0.968, 10.791, 10.31], [0.689, 9.809, 6.664], [2.79, 4.097, 3.103], [8.747, 0.739, 5.245], [4.246, 5.841, 3.698], [1.624, 0.189, 2.264], [3.137, 7.408, 7.723], [2.009, 6.311, 2.734], [0.857, 10.759, 4.505], [9.885, 7.846, 2.605], [5.314, 4.367, 10.421], [9.094, 3.844, 9.812], [2.701, 1.358, 3.982]]}}, "run_times": ["melt and quench on the learned potential PET-MAD-S 1.6 (with VASP's single points, to correct its pressure), 6 runs (100 atoms): 6,269 to 7,016 s each on 4 vCPUs (AMD EPYC).", "r²SCAN+rVV10 relaxation in VASP, 6 runs (100 atoms): 370 to 1,693 s each on 16 vCPUs (AMD EPYC).", "r²SCAN response to a field in VASP, 4 runs (100 atoms): 1,888 to 3,149 s each on 16 vCPUs (AMD EPYC).", "r²SCAN+rVV10 force constants in VASP, 4 runs (100 atoms): 728 to 1,254 s each on 16 vCPUs (AMD EPYC).", "r²SCAN+rVV10 elastic constants in VASP, 6 runs (100 atoms): 1,144 to 1,977 s each on 16 vCPUs (AMD EPYC, Intel Xeon).", "HSE06 levels in VASP, 4 runs (100 atoms): 227 to 319 s each on 16 vCPUs (AMD EPYC).", "r²SCAN optical spectrum in VASP, 4 runs (100 atoms): 625 to 1,813 s each on 16 vCPUs (AMD EPYC, Intel Xeon)."]}